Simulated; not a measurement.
{"formula": "HfCoSi", "space_group": "Pnma", "property": "dilute substitutional solute", "of": {"solute": "Ga"}, "method": {"name": "r²SCAN supercell, relaxed in a fixed cell and corrected for its strain", "program": "dft", "known_error": "In pure non-magnetic metals, plain r²SCAN missed 22 measured heats of solution by 0.13 eV on average and up to 0.5, 32 changes of volume by 0.6 Å³ and up to 3.8, with transition metals' the worst, and 18 bindings with a vacancy by 0.07 eV and up to 0.2, and all three heats at saturation were 0.3 to 0.7 eV too high; no compound was checked; no magnet was checked in this functional."}, "notes": ["One atom of Ga took the place of one of Si or Co or Hf in a ferromagnetic supercell of 48 atoms that repeats every 9.5 Å, and the atoms were relaxed in the fixed cell. Each of three unlike sites was calculated.", "The values leave out spin–orbit coupling.", "The remaining notes are on the crystal's structure and ground state.", "r²SCAN can give a metal moments that are too large, or that the real one lacks, and can choose the wrong order."], "values": {"replaces": "Si", "heat_of_solution_from_its_element_eV": -0.5, "chemical_potential_of_the_replaced_atom_for_that_heat_from_its_element_eV": -1.59, "heat_of_solution_at_saturation_eV": 0.21, "change_of_volume_Å3_per_solute_atom": 2.7}, "structure": {"cell": {"a": 6.351, "b": 3.86, "c": 7.017}, "sites": [["Hf", "4c", 0.0041, 0.25, 0.1941], ["Co", "4c", 0.1508, 0.25, 0.5649], ["Si", "4c", 0.2834, 0.25, 0.8924]], "relaxed_in": "r²SCAN", "starting_structure": "a calculated one from the Materials Project"}, "ground_state": {"method": "r²SCAN", "program": "dft", "energy_above_hull_meV_per_atom": 0, "magnetic_order": "ferromagnetic"}, "notes_on_the_results": {"notes": ["Its heat of solution on Si is −0.50 eV, counted from α-Ga (space group Cmce), so dissolving it gives off heat. That is for the growth of the host that favours the solute most, with a chemical potential, counted from the element at 0 K, of −1.59 eV for Si, in equilibrium with solid HfCo from the Materials Project. The heat would be 0.56 eV on Co and 1.40 eV on Hf, in the growth that favours each. So those differences needn't be site preferences. The Ga prefers the site of Si to that of Co by 1.53 eV where the host is grown poorest in Si, the site of Si to that of Co by 0.65 eV where it is poorest in Co, and the site of Co to that of Si by 0.01 eV where it is poorest in Hf. At saturation the heat on Si is 0.21 eV, with chemical potentials, counted from the elements at 0 K, of −0.71 eV for Ga and −1.59 eV for Si, in equilibrium with solid HfCoGa from the Materials Project. The higher the heat at saturation, the less dissolves.", "With the Ga on Si, relaxing moves the nearest atoms: 4 Co by 0.07 Å outwards on average; 5 Hf by 0.02 Å outwards on average. The Ga stays on the site, and as nearest neighbours has 4 Co at 2.38 to 2.51 Å and 5 Hf at 2.74 to 2.79 Å. By the cell's stress and the host's bulk modulus, each atom of Ga would swell the crystal by 2.7 Å³, or 19% of a mean atom's volume. The Ga has next to no moment. It changes the crystal's net moment by −0.64 μB.", "On Co the Ga would change the volume by +3.9 Å³, and has 4 Si at 2.43 to 2.55 Å and 4 Hf at 2.83 to 2.89 Å. On Hf it would change the volume by −4.2 Å³, and has 6 Si at 2.68 to 3.26 Å, 6 Co at 2.70 to 3.13 Å and 1 Hf at 3.16 Å.", "No site between the atoms was calculated. Each cell was relaxed again after the Ga had been pushed 0.3 Å off its place, so that no symmetry could hold it. That gained no more than 0.02 eV. A lower form may still have been missed. Zero-point motion and the entropy of vibrations are left out."]}, "run_times": {"this_property": ["Choice of a supercell: 2 s on 16 vCPUs (Intel Xeon).", "r²SCAN single point, 6 runs (spin-polarised): from 29 s (12 atoms, 864 k-points) to 7.2 min (48 atoms, 6×6×6 k-mesh) on 16 vCPUs (AMD EPYC), summing to 21 min.", "r²SCAN relaxation in a fixed cell, 9 runs (48 atoms, 3×3×3 k-mesh, spin-polarised): from 87 s (4 steps) to 3.1 min (5 steps) on 16 vCPUs, summing to 19 min.", "Together these used 11 vCPU-hours.", "Its runs, timed or not, include those on the perfect crystal, but not any shared ones behind its elements' energies and its competing phases."]}}